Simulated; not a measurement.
{"formula": "Bi4Si3O12", "space_group": "I-43d", "property": "Raman spectrum", "method": {"name": "harmonic modes at Γ, from force constants, Born charges and Raman tensors by perturbation theory in r²SCAN, with Placzek's formula for a powder's areas at 532 nm and 300 K, off resonance", "program": "The DFT code, with our own scripts for the modes, their symmetries and their areas", "known_error": "In our tests on 40 insulators, half of 110 measured Raman lines were met within 1.4%, and nine in ten within 7%; the line of largest area was the one that is measured strongest in 8 of 10 crystals (whose spectra we took from memory), and no efficiency was set against a measured one."}, "notes": ["Strongest means of largest area. Widths aren't calculated, and a narrow line may stand taller.", "The vibrations are calculated without spin–orbit coupling, which can shift them with such heavy atoms.", "Stability away from Γ wasn't calculated.", "The remaining notes are on the crystal's structure and ground state.", "With spin–orbit coupling a gap in r²SCAN is usually too narrow, so it needn't be nearer the real one than the gap without."], "caution": "The crystal's structure or ground state is in some doubt; see the notes after the results.", "values": {"lines_allowed_by_symmetry": 27, "strongest_line_cm-1": 96, "strongest_line_percent_of_area": 36, "strongest_line_efficiency_1e-9_per_cm_per_sr": 310, "total_efficiency_1e-9_per_cm_per_sr": 860, "lines": [{"frequency_cm-1": 96, "symmetry": "A1", "area_percent_of_strongest": 100, "kinetic_energy_and_motion": "Bi 87%"}, {"frequency_cm-1": 107, "symmetry": "T2", "area_percent_of_strongest": 19, "kinetic_energy_and_motion": "Bi 94%"}, {"frequency_cm-1": 134, "symmetry": "E", "area_percent_of_strongest": 19, "kinetic_energy_and_motion": "O 50%, Bi 49%"}, {"frequency_cm-1": 150, "symmetry": "E", "area_percent_of_strongest": 8, "kinetic_energy_and_motion": "Bi 65%, O 35%"}, {"frequency_cm-1": 200, "symmetry": "A1", "area_percent_of_strongest": 39, "kinetic_energy_and_motion": "O 87%; turns SiO₄ groups"}, {"frequency_cm-1": 275, "symmetry": "T2", "area_percent_of_strongest": 7, "kinetic_energy_and_motion": "O 91%; turns SiO₄ groups"}, {"frequency_cm-1": 332, "symmetry": "E", "area_percent_of_strongest": 9, "kinetic_energy_and_motion": "O 63%, Si 30%; shifts SiO₄ groups"}, {"frequency_cm-1": 391, "symmetry": "A1", "area_percent_of_strongest": 44, "kinetic_energy_and_motion": "O 100%; bends SiO₄ groups"}], "other_lines_cm-1": [66, 100, 152, 170, 206, 309, 313, 355, 433, 477, 488, 501], "optical_modes_by_where_symmetry_allows_them": {"Raman": "4A1 + 9E", "Raman and infrared": "14T2", "neither Raman nor infrared": "5A2 + 14T1"}, "mean_electronic_permittivity": 3.93}, "structure": {"cell": {"a": 10.311}, "sites": [["Bi", "16c", 0.0839, 0.0839, 0.0839], ["Si", "12a", 0.375, 0, 0.25], ["O", "48e", 0.038, 0.1179, 0.6903]], "relaxed_in": "r²SCAN", "starting_structure": "a measured one from the Crystallography Open Database"}, "ground_state": {"method": "r²SCAN", "program": "dft", "energy_above_hull_meV_per_atom": 0, "magnetic_order": "none"}, "notes_on_the_results": {"notes": ["Of the 27 lines, 8 are described in full, and 7 of the highest aren't listed at all. What is described has about 88% of the area, and takes in the 8 strongest.", "Polar modes are given at their transverse frequencies, with only the Raman area that is scattered near those. Their longitudinal and oblique waves scatter at other frequencies, up to 994 cm⁻¹, and are left out of the lines, the total and the shares.", "The remaining notes are on the crystal's structure and ground state.", "The ground state's band edges weren't searched for again with spin–orbit coupling, so its gap with that may be too wide.", "Without spin–orbit coupling, a wide gap in r²SCAN of an oxide of Bi is typically within about 10% of the measured edge of absorption."]}, "run_times": {"this_property": ["r²SCAN DFPT Γ-point phonons, permittivity and Born charges with their ground state (38 atoms, 3×3×3 k-mesh): 90 s on one H100 GPU.", "r²SCAN DFPT Raman tensors and χ⁽²⁾ with their ground state (38 atoms, 2×2×2 k-mesh, 4×4×4 k-mesh for the field's response in a reduced basis): 85 min on 16 vCPUs (Intel Xeon).", "Together these used 23 vCPU-hours and 90 s of an H100."]}}